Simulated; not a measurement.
{"formula": "Sm2O3", "space_group": "C2/m", "property": "relaxed structure and ground state", "method": {"name": "PBE0", "program": "our DFT code", "in_general": "The crystal is relaxed with density functional theory in our DFT code, a plane-wave PAW code, using PBE0, a hybrid functional with a quarter of exact exchange, with spin. DFT starts from a learned potential's guess (PET-MAD or PET-OMat) where that lies near the starting structure, and from the starting structure too where the guess goes far. A few collinear magnetic orders are tried wherever a moment survives, and the relaxation keeps the starting symmetry unless such an order lowers it. All this is at 0 K, for perfectly ordered crystals, without zero-point energy, spin–orbit coupling, a Hubbard U or long-range dispersion forces. Here r²SCAN relaxes each crystal first and searches its magnetic orders. PBE0 then relaxes it again on a coarser k-mesh, and its energy is corrected to the usual mesh by the change that r²SCAN shows between the two. In HSE06, where we tested it, that leaves an error of about 2 meV per atom in an insulator, and up to 20 in a metal. Where both functionals give a crystal no moments and a gap of over 0.15 eV, and r²SCAN shows that the coarser mesh displaces its structure, that is corrected in the same way.", "caveats": ["Holding 4f in the core can leave false steps in formation energy against La and Lu, which keep it in the valence. We haven't measured them in PBE0. A frozen 4f shell overstates the lanthanides' contraction. In our r²SCAN tests against measured cells, insulators' volumes were typically 2% too large with Pr or Nd and 1 to 2% too small with Dy to Tm, against 0.5% too large with Y, La or Lu.", "Our PAW files hold the 4f electrons of Sm in the core, as those of a trivalent ion, so its 4f moments and levels are left out unless a method treats that shell by name."]}, "notes": ["Sm is calculated as trivalent, with its 4f electrons held in the core, so their moment and levels are left out. Its PAW file is pslibrary's, regenerated by Quantum ESPRESSO 7.5's atomic code with an added f projector that was set by agreement with VASP.", "Holding 4f in the core can leave false steps in formation energy against La and Lu, which keep it in the valence. We haven't measured them in PBE0. A frozen 4f shell overstates the lanthanides' contraction. In our r²SCAN tests against measured cells, insulators' volumes were typically 2% too large with Pr or Nd and 1 to 2% too small with Dy to Tm, against 0.5% too large with Y, La or Lu."], "values": {"volume_Å3_per_atom": 14.93, "density_g_per_cm3": 7.76, "band_gap_eV": 6.0, "least_direct_gap_eV": 6.15, "magnetic_order_without_4f_moments": "none"}, "structure": {"cell": {"a": 14.257, "b": 3.605, "c": 8.85, "beta": 100.1}, "sites": [["Sm", "4i", 0.1349, 0, 0.4881], ["Sm", "4i", 0.1908, 0, 0.1377], ["Sm", "4i", 0.4669, 0, 0.1874], ["O", "2a", 0, 0, 0], ["O", "4i", 0.0273, 0, 0.6562], ["O", "4i", 0.2955, 0, 0.3753], ["O", "4i", 0.3248, 0, 0.0281], ["O", "4i", 0.3715, 0, 0.7161]], "relaxed_in": "PBE0", "starting_structure": "a measured one from the Crystallography Open Database", "before_relaxation": {"space_group": "C2/m", "cell": {"a": 14.197, "b": 3.627, "c": 8.856, "beta": 99.99}, "sites": [["Sm", "4i", 0.1346, 0, 0.49], ["Sm", "4i", 0.19, 0, 0.1378], ["Sm", "4i", 0.4663, 0, 0.1879], ["O", "2a", 0, 0, 0], ["O", "4i", 0.0259, 0, 0.6562], ["O", "4i", 0.2984, 0, 0.3738], ["O", "4i", 0.325, 0, 0.0265], ["O", "4i", 0.3711, 0, 0.7136]]}}, "measured": ["Measured at an unlisted temperature: a = 14.197 Å, b = 3.627 Å, c = 8.856 Å and β = 99.99° (Schleid and Meyer, Journal of the Less-Common Metals 149, 73, 1989; COD 1530724). The relaxed volume is 0.3% smaller. In the measured cell, the relaxed fractional coordinates put every atom within 0.05 Å of its measured place."], "notes_on_the_results": {"notes": ["Relaxed Sm₂O₃: space group C2/m, 15 atoms in the primitive cell, 14.93 Å³ per atom, 7.76 g/cm³", "Neighbours: Sm1 has 7 O at 2.30 to 2.65 Å. Sm2 has 7 O (6 at 2.29 to 2.47 and 1 at 2.78 Å). Sm3 has 6 O at 2.26 to 2.55 Å [SmO₆ octahedron, uneven bonds, angles 81 to 108°; 1 more O at 3.19 Å]. O1 has 6 Sm (4 at 2.55 and 2 at 2.78 Å). O2 has 4 Sm (2 at 2.27, 1 at 2.32 and 1 at 2.44 Å). O3 has 4 Sm (2 at 2.30, 1 at 2.36 and 1 at 2.65 Å). O4 has 4 Sm (1 at 2.26, 1 at 2.29 and 2 at 2.31 Å). O5 has 5 Sm (1 at 2.31, 2 at 2.47 and 2 at 2.54 Å). The shortest Sm–Sm distance is 3.33 Å.", "Formation energy: −3.568 eV per atom, from rhombohedral Sm (space group R-3m) and O₂ molecules.", "Magnetism: no moments. Sm's 4f moment is left out, since its 4f electrons are held in the core.", "r²SCAN had relaxed the crystal to 14.96 Å³ per atom.", "Band gap (PBE0): 6.00 eV, indirect, from Γ to the zone-boundary point k = (1, 0, 0). The least direct gap is 6.15 eV, at a point near k = (0.88, 0, −0.06). On this structure r²SCAN's gap is 4.27 eV, and its least direct gap is 4.40 eV. Here k is in the reciprocal axes of the conventional cell."]}, "run_times": {"this_calculation": ["Our DFT code, r²SCAN single point, 2 runs (15 atoms): 5 s (15 k-points) and 44 s (60 k-points, spin-polarised) on 4 vCPUs (Intel Xeon).", "Our DFT code, r²SCAN single point, 2 runs (15 atoms, 200 k-points): 4 to 5 s each on 16 vCPUs (AMD EPYC).", "Our DFT code, r²SCAN relaxation (15 atoms, 60 k-points, 7 steps): 12 s on 16 vCPUs (AMD EPYC).", "Our DFT code, PBE0 relaxation (15 atoms, 15 k-points, 5 steps): 2.8 min on 16 vCPUs (AMD EPYC).", "Our DFT code, r²SCAN single point with band energies (15 atoms, 60 k-points, bands at 88 k-points): 11 s on 16 vCPUs (AMD EPYC).", "Our DFT code, r²SCAN single point with band energies, 2 runs (15 atoms, 60 k-points): 7 s (bands at 11 k-points) and 23 s (bands at 18 k-points) on 4 vCPUs.", "Our DFT code, PBE0 single point with band energies (15 atoms, 25 k-points, bands at 4 k-points): 61 s on 16 vCPUs (AMD EPYC).", "Together these used 74 vCPU-minutes."]}}